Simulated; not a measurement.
{"formula": "GdNiGeSi", "space_group": "Cmcm", "property": "plasma frequency and Fermi velocity", "method": {"name": "r²SCAN", "program": "The DFT code and BoltzTraP2 26.3.1", "known_error": "In our tests on 28 metals, its plasma frequencies missed the measured ones by 13% in the median and were mostly too high, most of all in the magnets Fe and FeSn, at 1.7 and 2.6 times the measured."}, "notes": ["BoltzTraP2 interpolated the bands from 360 irreducible k-points. The sums over the Fermi surface are at 300 K, without spin–orbit coupling. The plasma frequency is Drude's, unscreened. All electrons are taken to have one mean free path λ, which isn't calculated. Correlations that make electrons heavier are left out.", "These are the figures of the magnetic order that is given, and can change much with that order.", "The remaining notes are on the crystal's structure and ground state.", "r²SCAN can choose the wrong magnetic order in a metal."], "structure": {"cell": {"a": 4.053, "b": 16.638, "c": 4.038}, "sites": [["Gd", "4c", 0, 0.11, 0.25], ["Ni", "4c", 0, 0.3168, 0.25], ["Ge", "4c", 0, 0.4565, 0.25], ["Si", "4c", 0, 0.7497, 0.25]], "relaxed_in": "r²SCAN", "starting_structure": "a calculated one from the Open Quantum Materials Database"}, "values": {"plasma_frequency_eV": 4.17, "rms_fermi_velocity_1e5_m_per_s": 5.9, "resistivity_times_mean_free_path_1e-16_ohm_m2": 17.7, "lowest_plasma_frequency_eV": 2.56, "highest_plasma_frequency_eV": 4.85, "resistivity_times_mean_free_path_along_best_axis_1e-16_ohm_m2": 13.2, "resistivity_times_mean_free_path_along_worst_axis_1e-16_ohm_m2": 41.7}, "ground_state": {"method": "r²SCAN", "program": "dft", "energy_above_hull_meV_per_atom": 0, "magnetic_order": "antiferromagnetic"}, "notes_on_the_results": {"notes": ["The plasma frequency is 4.85 eV along c, 4.69 along a and 2.56 along b, with a root mean square of 4.17. On their own k-mesh, these sums have 0.32 states per eV and atom at the Fermi level.", "The resistivity times λ is 13.2 × 10⁻¹⁶ Ω m² along c, 14.2 along a and 41.7 along b, with a harmonic mean of 17.7."]}, "run_times": {"this_property": ["r²SCAN single point with band energies, 5 runs (16 atoms, 336 k-points, spin-polarised): from 46 s (bands at 66 k-points) to 2.7 min (bands at 320 k-points) on 16 vCPUs (Intel Xeon), summing to 9.3 min.", "BoltzTraP2, band interpolation and Boltzmann transport, 3 runs (16 atoms, 16 bands): from 6 s (66 irreducible k-points) to 8 s (360 irreducible k-points) on 4 vCPUs (AMD EPYC), summing to 20 s.", "Together these used 2.5 vCPU-hours."]}}